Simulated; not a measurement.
{"material": "Ni(001) on Ta₃N₅(011) (pseudobrookite structure)", "family": "metal films on covalent crystals", "design": {"metal": "Ni(001)", "substrate": "Ta3N5(011)"}, "interface": "Ni(001) on Ta₃N₅(011) (pseudobrookite structure)", "metal_structure": "fcc", "model": "A clean film on a clean face, at 0 K. It is strained to a common cell with at least six of its atoms to a layer, and never to a smaller one or a multiple of that, even where the two lattices match, so it usually meets the face at many different sites. The work of adhesion is the work to part them, or twice the metal's surface energy if that is less. The contact angle follows from it by the Young–Dupré equation.", "method": "r²SCAN+rVV10 with PAW at 450 eV, in the DFT code. The learned potential PET-MAD searched for the face's reconstruction and the film's placing, and DFT relaxed the lowest that it found, with the ceramic's lower half held and the film's outer layers rigid. There is no dipole correction. Each material's crystal and surface energy, and an insulator's band edges, were calculated once beforehand, and aren't among this design's timed runs.", "check_against_measurements": {"summary": "This method failed its check. The work of adhesion was compared with published wetting, mostly read at second hand. Nearly all is of liquid drops, whose works were divided by 0.78, the median ratio of the liquids' measured tensions to the calculated surface energies. On 27 pairs, changes were 0.65 J/m² off, where 0.45 was allowed and predicting none gives 0.61, and the values were 0.7 J/m² too high on average, perhaps because the measured faces were oxidised. Changes of metal on one crystal were 0.44 off, against 0.70, and changes of crystal 0.92, against 0.36. The angle was not scored, and the height and the barrier are unchecked. Only six of the listed crystals were compared, and no film of Sb, Bi or a compound.", "properties": {}}, "warnings": ["A barrier below about 1 eV may be no barrier at all, since r²SCAN's Fermi level stops near its own conduction edge, which lies up to 0.8 eV below HSE06's.", "The pair was screened for reactions by a potential with no spin, which can miss this metal's."], "work_of_adhesion_J_per_m2": 2.28, "work_to_part_J_per_m2": 2.28, "work_to_part_before_sides_relax_J_per_m2": 3.7, "work_to_part_by_PET_MAD_J_per_m2": 1.94, "given_back_as_sides_relax_J_per_m2": {"film": 0.56, "ceramic": 0.86}, "contact_angle_degrees": 103, "metal_surface_energy_J_per_m2": 2.91, "ceramic_surface_energy_mean_of_both_faces_J_per_m2": 1.81, "first_layer_above_highest_ceramic_atom_angstrom": 0.81, "first_layer_to_nearest_ceramic_atom": {"Ni–N": {"least_angstrom": 1.84, "mean_angstrom": 2.14, "film_atoms": 18, "film_atoms_near_the_least": 14, "near_means_within_angstrom": 0.35}, "Ni–Ta": {"least_angstrom": 2.29, "mean_angstrom": 2.79, "film_atoms": 18, "film_atoms_near_the_least": 7, "near_means_within_angstrom": 0.35}}, "in_the_top_angstrom_of_a_cell_of_the_bare_face": "2 N and 1 Ta", "area_angstrom2": 112.2, "film_principal_strains": [0.0522, -0.0138], "angle_as_laid_between_film_shortest_in_plane_bond_and_face_shortest_repeat_degrees": 0.0, "k_mesh": [3, 2, 1], "electron_barrier_with_HSE06_edges_eV": 0.33, "ceramic_HSE06_gap_on_its_mesh_eV": 2.29, "barrier_range_over_the_middle_atoms_eV": 0.85, "barrier_definition": "The bulk's HSE06 conduction edge, lined up on the electrostatic potential at the slab's middle atoms, less the slab's r²SCAN+rVV10 Fermi level. The range is the span of those atoms' line-ups. That span is between single sites of a thin, relaxed slab, and isn't the mean's error. In 173 test designs the innermost atoms alone moved the mean by at most about 0.25 eV.", "bulk_HSE06_and_r2SCAN_edges_seconds_on_16_CPUs": 50, "crystals": ["Ta₃N₅ is indexed in Cmcm, with a = 3.869 Å, b = 10.242 Å, c = 10.269 Å, as DFT relaxed it. It started from the Crystallography Open Database's entry 1005006, which PET-MAD relaxed first."], "structure_relaxed_by_PET_MAD": {"cell_angstrom": [[7.737, 0.0, 0.0], [0.0, 14.504, 0.0], [0.0, 0.0, 28.257]], "elements": ["N", "N", "Ta", "Ta", "N", "N", "N", "N", "Ta", "Ta", "N", "N", "Ta", "Ta", "N", "N", "N", "N", "Ta", "Ta", "N", "N", "Ta", "Ta", "N", "N", "N", "N", "Ta", "Ta", "N", "N", "N", "N", "Ta", "Ta", "N", "N", "N", "N", "Ta", "Ta", "N", "N", "Ta", "Ta", "N", "N", "N", "N", "Ta", "Ta", "N", "N", "Ta", "Ta", "N", "N", "N", "N", "Ta", "Ta", "N", "N", "N", "N", "Ta", "Ta", "N", "N", "N", "N", "Ta", "Ta", "N", "N", "Ta", "Ta", "N", "N", "N", "N", "Ta", "Ta", "N", "N", "Ta", "Ta", "N", "N", "N", "N", "Ta", "Ta", "N", "N", "Ni", "Ni", "Ni", "Ni", "Ni", "Ni", "Ni", "Ni", "Ni", "Ni", "Ni", "Ni", "Ni", "Ni", "Ni", "Ni", "Ni", "Ni", "Ni", "Ni", "Ni", "Ni", "Ni", "Ni", "Ni", "Ni", "Ni", "Ni", "Ni", "Ni", "Ni", "Ni", "Ni", "Ni", "Ni", "Ni", "Ni", "Ni", "Ni", "Ni", "Ni", "Ni", "Ni", "Ni", "Ni", "Ni", "Ni", "Ni", "Ni", "Ni", "Ni", "Ni", "Ni", "Ni", "Ni", "Ni", "Ni", "Ni", "Ni", "Ni", "Ni", "Ni", "Ni", "Ni", "Ni", "Ni", "Ni", "Ni", "Ni", "Ni", "Ni", "Ni"], "positions_angstrom": [[3.867, 0.486, 5.5], [7.736, 0.486, 5.5], [1.933, 0.305, 6.056], [5.802, 0.305, 6.056], [7.736, 6.814, 6.424], [3.868, 6.814, 6.424], [1.934, 9.302, 6.699], [5.802, 9.302, 6.699], [7.737, 8.591, 7.091], [3.868, 8.591, 7.091], [1.933, 13.097, 6.981], [5.802, 13.097, 6.981], [1.934, 11.202, 7.47], [5.802, 11.202, 7.47], [7.736, 3.656, 7.608], [3.868, 3.656, 7.608], [7.737, 10.793, 7.864], [3.868, 10.793, 7.864], [1.933, 3.276, 8.118], [5.802, 3.276, 8.118], [1.933, 1.162, 7.839], [5.802, 1.162, 7.839], [7.736, 5.824, 8.02], [3.868, 5.824, 8.02], [1.934, 5.338, 8.497], [5.802, 5.338, 8.497], [7.737, 7.782, 8.84], [3.868, 7.782, 8.84], [1.934, 14.047, 8.973], [5.802, 14.047, 8.973], [1.934, 11.832, 9.39], [5.802, 11.832, 9.39], [7.737, 13.71, 9.492], [3.868, 13.71, 9.492], [7.737, 11.438, 9.862], [3.868, 11.438, 9.862], [1.933, 3.105, 10.029], [5.802, 3.105, 10.029], [7.737, 5.566, 10.435], [3.868, 5.566, 10.435], [1.934, 5.056, 10.703], [5.803, 5.056, 10.703], [0.0, 9.701, 10.712], [3.869, 9.701, 10.712], [0.0, 7.664, 10.85], [3.869, 7.664, 10.85], [1.934, 0.124, 11.139], [5.803, 0.124, 11.139], [1.934, 7.185, 11.331], [5.803, 7.185, 11.331], [-0.001, 14.175, 11.653], [3.868, 14.163, 11.65], [0.002, 12.153, 11.797], [3.872, 12.13, 11.806], [1.931, 2.208, 11.813], [5.804, 2.207, 11.812], [7.736, 1.734, 12.127], [3.868, 1.708, 12.146], [1.991, 4.128, 12.442], [5.758, 4.128, 12.441], [7.737, 10.402, 12.64], [3.869, 10.386, 12.64], [7.736, 8.205, 12.913], [3.867, 8.153, 12.971], [1.934, 10.071, 13.165], [5.802, 10.07, 13.165], [1.914, 7.851, 13.391], [5.821, 7.852, 13.389], [7.737, 14.088, 13.754], [3.869, 14.03, 13.719], [1.931, 1.939, 14.043], [5.803, 1.94, 14.043], [7.736, 1.556, 14.547], [3.868, 1.48, 14.472], [1.782, 6.081, 14.229], [5.955, 6.081, 14.227], [1.916, 4.022, 14.405], [5.824, 4.023, 14.404], [7.736, 11.183, 14.638], [3.869, 11.089, 14.738], [7.737, 3.623, 14.833], [3.868, 3.644, 14.973], [1.932, 10.607, 15.213], [5.807, 10.607, 15.215], [1.803, 8.572, 15.438], [5.936, 8.574, 15.438], [7.741, 13.103, 15.402], [3.87, 13.126, 15.439], [1.92, 12.618, 15.95], [5.82, 12.624, 15.956], [7.74, 0.764, 16.403], [3.863, 0.583, 16.195], [1.975, 6.714, 16.083], [5.781, 6.715, 16.082], [7.738, 5.902, 16.866], [3.878, 6.2, 16.218], [8.89, 21.338, 18.222], [8.974, 18.975, 17.486], [8.973, 16.516, 17.49], [9.003, 14.094, 17.52], [9.129, 11.664, 17.55], [9.198, 23.676, 17.326], [6.564, 21.338, 18.23], [6.503, 18.974, 17.49], [6.502, 16.512, 17.49], [6.455, 14.088, 17.512], [6.341, 11.658, 17.552], [6.276, 23.677, 17.327], [11.61, 21.404, 17.904], [11.606, 18.862, 16.816], [11.605, 16.51, 17.452], [11.6, 14.115, 17.783], [11.602, 11.662, 17.798], [11.605, 23.808, 17.715], [10.324, 22.618, 19.417], [10.37, 20.03, 19.376], [10.324, 17.721, 19.136], [10.27, 15.356, 19.327], [10.269, 12.917, 19.352], [10.24, 10.463, 19.329], [7.732, 22.832, 19.407], [7.732, 19.933, 19.528], [7.733, 17.643, 19.275], [7.73, 15.27, 19.316], [7.731, 12.886, 19.303], [7.733, 10.555, 19.161], [5.139, 22.621, 19.424], [5.095, 20.026, 19.381], [5.144, 17.718, 19.136], [5.193, 15.354, 19.326], [5.193, 12.916, 19.352], [5.225, 10.464, 19.329], [9.021, 21.346, 21.024], [9.021, 18.929, 21.024], [9.021, 16.512, 21.024], [9.021, 14.094, 21.024], [9.021, 11.677, 21.024], [9.021, 23.764, 21.024], [6.442, 21.346, 21.024], [6.442, 18.929, 21.024], [6.442, 16.512, 21.024], [6.442, 14.094, 21.024], [6.442, 11.677, 21.024], [6.442, 23.764, 21.024], [11.6, 21.346, 21.024], [11.6, 18.929, 21.024], [11.6, 16.512, 21.024], [11.6, 14.094, 21.024], [11.6, 11.677, 21.024], [11.6, 23.764, 21.024], [10.31, 22.555, 22.757], [10.31, 20.138, 22.757], [10.31, 17.72, 22.757], [10.31, 15.303, 22.757], [10.31, 12.886, 22.757], [10.31, 10.468, 22.757], [7.731, 22.555, 22.757], [7.731, 20.138, 22.757], [7.731, 17.72, 22.757], [7.731, 15.303, 22.757], [7.731, 12.886, 22.757], [7.731, 10.468, 22.757], [5.152, 22.555, 22.757], [5.152, 20.138, 22.757], [5.152, 17.72, 22.757], [5.152, 15.303, 22.757], [5.152, 12.886, 22.757], [5.152, 10.468, 22.757]]}, "structure_relaxed_by_DFT": {"cell_angstrom": [[7.737, 0.0, 0.0], [0.0, 14.504, 0.0], [0.0, 0.0, 28.257]], "elements": ["N", "N", "Ta", "Ta", "N", "N", "N", "N", "Ta", "Ta", "N", "N", "Ta", "Ta", "N", "N", "N", "N", "Ta", "Ta", "N", "N", "Ta", "Ta", "N", "N", "N", "N", "Ta", "Ta", "N", "N", "N", "N", "Ta", "Ta", "N", "N", "N", "N", "Ta", "Ta", "N", "N", "Ta", "Ta", "N", "N", "N", "N", "Ta", "Ta", "N", "N", "Ta", "Ta", "N", "N", "N", "N", "Ta", "Ta", "N", "N", "N", "N", "Ta", "Ta", "N", "N", "N", "N", "Ta", "Ta", "N", "N", "Ta", "Ta", "N", "N", "N", "N", "Ta", "Ta", "N", "N", "Ta", "Ta", "N", "N", "N", "N", "Ta", "Ta", "N", "N", "Ni", "Ni", "Ni", "Ni", "Ni", "Ni", "Ni", "Ni", "Ni", "Ni", "Ni", "Ni", "Ni", "Ni", "Ni", "Ni", "Ni", "Ni", "Ni", "Ni", "Ni", "Ni", "Ni", "Ni", "Ni", "Ni", "Ni", "Ni", "Ni", "Ni", "Ni", "Ni", "Ni", "Ni", "Ni", "Ni", "Ni", "Ni", "Ni", "Ni", "Ni", "Ni", "Ni", "Ni", "Ni", "Ni", "Ni", "Ni", "Ni", "Ni", "Ni", "Ni", "Ni", "Ni", "Ni", "Ni", "Ni", "Ni", "Ni", "Ni", "Ni", "Ni", "Ni", "Ni", "Ni", "Ni", "Ni", "Ni", "Ni", "Ni", "Ni", "Ni"], "positions_angstrom": [[3.867, 0.486, 5.5], [7.736, 0.486, 5.5], [1.933, 0.305, 6.056], [5.802, 0.305, 6.056], [7.736, 6.814, 6.424], [3.868, 6.814, 6.424], [1.934, 9.302, 6.699], [5.802, 9.302, 6.699], [7.737, 8.591, 7.091], [3.868, 8.591, 7.091], [1.933, 13.097, 6.981], [5.802, 13.097, 6.981], [1.934, 11.202, 7.47], [5.802, 11.202, 7.47], [7.736, 3.656, 7.608], [3.868, 3.656, 7.608], [7.737, 10.793, 7.864], [3.868, 10.793, 7.864], [1.933, 3.276, 8.118], [5.802, 3.276, 8.118], [1.933, 1.162, 7.839], [5.802, 1.162, 7.839], [7.736, 5.824, 8.02], [3.868, 5.824, 8.02], [1.934, 5.338, 8.497], [5.802, 5.338, 8.497], [7.737, 7.782, 8.84], [3.868, 7.782, 8.84], [1.934, 14.047, 8.973], [5.802, 14.047, 8.973], [1.934, 11.832, 9.39], [5.802, 11.832, 9.39], [7.737, 13.71, 9.492], [3.868, 13.71, 9.492], [7.737, 11.438, 9.862], [3.868, 11.438, 9.862], [1.933, 3.105, 10.029], [5.802, 3.105, 10.029], [7.737, 5.566, 10.435], [3.868, 5.566, 10.435], [1.934, 5.056, 10.703], [5.803, 5.056, 10.703], [0.0, 9.701, 10.712], [3.869, 9.701, 10.712], [0.0, 7.664, 10.85], [3.869, 7.664, 10.85], [1.934, 0.124, 11.139], [5.803, 0.124, 11.139], [1.934, 7.185, 11.331], [5.803, 7.185, 11.331], [-0.0, 14.156, 11.65], [3.868, 14.148, 11.649], [-0.0, 12.146, 11.782], [3.868, 12.126, 11.787], [1.935, 2.211, 11.807], [5.801, 2.212, 11.808], [7.737, 1.717, 12.138], [3.868, 1.706, 12.133], [1.972, 4.128, 12.427], [5.767, 4.129, 12.427], [7.737, 10.394, 12.642], [3.868, 10.378, 12.64], [7.737, 8.21, 12.912], [3.868, 8.165, 12.962], [1.935, 10.072, 13.167], [5.801, 10.072, 13.167], [1.913, 7.844, 13.403], [5.823, 7.845, 13.402], [7.737, 14.062, 13.727], [3.868, 14.023, 13.695], [1.932, 1.916, 14.013], [5.804, 1.916, 14.014], [7.737, 1.512, 14.503], [3.868, 1.462, 14.462], [1.798, 6.06, 14.193], [5.936, 6.061, 14.193], [1.918, 4.016, 14.398], [5.819, 4.016, 14.398], [7.736, 11.133, 14.643], [3.868, 11.062, 14.731], [7.737, 3.589, 14.818], [3.868, 3.608, 14.952], [1.922, 10.573, 15.223], [5.814, 10.573, 15.223], [1.795, 8.555, 15.443], [5.94, 8.556, 15.443], [7.737, 13.114, 15.39], [3.868, 13.113, 15.402], [1.912, 12.612, 15.911], [5.824, 12.614, 15.912], [7.737, 0.646, 16.321], [3.867, 0.552, 16.171], [1.953, 6.678, 16.076], [5.781, 6.679, 16.076], [7.737, 5.908, 16.813], [3.867, 6.255, 16.198], [8.898, 21.348, 18.217], [8.985, 18.983, 17.508], [8.987, 16.534, 17.552], [9.018, 14.091, 17.544], [9.089, 11.636, 17.568], [9.185, 23.685, 17.356], [6.57, 21.348, 18.217], [6.486, 18.984, 17.507], [6.481, 16.534, 17.553], [6.45, 14.09, 17.541], [6.381, 11.635, 17.568], [6.286, 23.685, 17.356], [11.604, 21.407, 17.916], [11.604, 18.871, 16.87], [11.604, 16.496, 17.486], [11.604, 14.083, 17.778], [11.603, 11.67, 17.837], [11.604, 23.811, 17.763], [10.32, 22.633, 19.447], [10.368, 20.049, 19.41], [10.325, 17.723, 19.169], [10.283, 15.344, 19.342], [10.264, 12.913, 19.373], [10.239, 10.471, 19.346], [7.735, 22.794, 19.453], [7.735, 19.946, 19.53], [7.735, 17.657, 19.305], [7.734, 15.275, 19.318], [7.734, 12.889, 19.332], [7.735, 10.53, 19.217], [5.149, 22.633, 19.447], [5.102, 20.05, 19.41], [5.144, 17.724, 19.169], [5.186, 15.344, 19.342], [5.205, 12.913, 19.373], [5.231, 10.471, 19.347], [9.024, 21.352, 21.072], [9.024, 18.935, 21.072], [9.024, 16.518, 21.072], [9.024, 14.1, 21.072], [9.024, 11.683, 21.072], [9.024, 23.77, 21.072], [6.445, 21.352, 21.072], [6.445, 18.935, 21.072], [6.445, 16.518, 21.072], [6.445, 14.1, 21.072], [6.445, 11.683, 21.072], [6.445, 23.77, 21.072], [11.603, 21.352, 21.072], [11.603, 18.935, 21.072], [11.603, 16.518, 21.072], [11.603, 14.1, 21.072], [11.603, 11.683, 21.072], [11.603, 23.77, 21.072], [10.314, 22.561, 22.805], [10.314, 20.144, 22.805], [10.314, 17.726, 22.805], [10.314, 15.309, 22.805], [10.314, 12.892, 22.805], [10.314, 10.474, 22.805], [7.735, 22.561, 22.805], [7.735, 20.144, 22.805], [7.735, 17.726, 22.805], [7.735, 15.309, 22.805], [7.735, 12.892, 22.805], [7.735, 10.474, 22.805], [5.156, 22.561, 22.805], [5.156, 20.144, 22.805], [5.156, 17.726, 22.805], [5.156, 15.309, 22.805], [5.156, 12.892, 22.805], [5.156, 10.474, 22.805]]}, "run_times": ["search of a film's placings with PET-MAD (168 atoms): 233 s on 16 vCPUs (AMD EPYC).", "r²SCAN+rVV10 relaxation of a slab (168 atoms): 1,247 s on 60 vCPUs (Intel Xeon).", "r²SCAN+rVV10 relaxation of a slab, 5 runs (72 to 96 atoms): 84 to 5,127 s each on 16 vCPUs (Intel Xeon).", "r²SCAN+rVV10 levels of a slab (168 atoms): 601 s on 60 vCPUs (Intel Xeon)."]}